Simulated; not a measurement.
{"material": "amorphous Zn₃₄In₃₀Zr₂₅Ga₁₁ oxide", "nominal_atomic_percent": {"Ga": 4.48, "In": 12.22, "O": 59.27, "Zn": 13.85, "Zr": 10.18}, "how_its_cells_were_made": "The learned potential PET-MAD-S 1.6 cooled 6 melts of about 100 atoms (starting temperature 3600 to 4200 K) at 80 to 270 K/ps, with its pressure corrected to DFT's, to 45% of their starting temperature, and then to 300 K in a few ps. VASP, in r²SCAN+rVV10 without spin, then relaxed each glass's atoms and volume at 0 K. Springs kept the hot anions from pairing. So fast a quench leaves more disorder than a real glass has, and the composition may really crystallise or unmix.", "cell": "Number 4 of 6. One cell's values scatter about the glass's.", "atoms_in_the_cell": {"Ga": 5, "In": 13, "O": 61, "Zn": 14, "Zr": 10}, "structure": {"method": "A learned potential's quench, last relaxed in r²SCAN+rVV10 by our DFT code.", "cubic_cell_side_angstrom": 10.898, "positions_angstrom": {"Ga": [[3.21, 6.74, 0.3], [6.38, 10.4, 3.6], [2.62, 1.67, 8.13], [10.41, 4.35, 2.15], [2.75, 6.68, 8.59]], "In": [[2.38, 2.51, 3.45], [8.22, 4.24, 10.05], [1.65, 7.41, 5.81], [9.05, 9.46, 1.46], [6.24, 6.73, 9.5], [2.06, 10.64, 4.86], [2.2, 3.35, 0.08], [7.78, 7.59, 5.08], [1.26, 9.87, 8.21], [0.45, 4.4, 7.98], [10.46, 7.33, 2.88], [4.92, 3.72, 1.3], [7.03, 0.65, 0.37]], "O": [[9.26, 8.76, 3.81], [6.72, 6.93, 3.45], [5.54, 6.91, 5.89], [3.99, 2.68, 7.43], [6.71, 4.68, 8.51], [0.96, 4.05, 3.42], [6.49, 5.06, 0.13], [2.43, 5.01, 7.95], [4.9, 9.91, 2.66], [3.21, 2.12, 1.59], [6.38, 1.25, 4.23], [3.04, 5.09, 1.08], [4.02, 6.77, 2.9], [8.07, 9.9, 10.5], [0.12, 6.11, 6.6], [3.3, 0.07, 8.74], [3.5, 1.37, 4.75], [7.56, 10.6, 2.24], [5.05, 0.08, 6.72], [1.28, 2.6, 9.15], [6.29, 7.53, 0.6], [6.51, 9.32, 5.07], [6.54, 2.39, 1.17], [9.95, 0.15, 8.59], [4.12, 3.24, 10.29], [1.15, 10.76, 10.23], [7.24, 2.47, 6.49], [3.37, 8.98, 5.09], [2.94, 5.76, 5.16], [3.78, 4.14, 3.35], [10.27, 3.38, 6.55], [9.24, 0.65, 5.95], [7.4, 10.49, 7.92], [8.79, 4.46, 1.18], [8.28, 5.74, 6.06], [9.56, 5.54, 3.5], [0.73, 1.27, 4.14], [0.08, 8.62, 1.13], [5.11, 10.68, 0.01], [0.52, 5.88, 1.48], [8.86, 8.44, 6.72], [9.04, 2.42, 9.48], [6.29, 4.56, 2.78], [5.29, 4.07, 5.63], [10.69, 8.43, 9.1], [1.52, 0.82, 6.9], [8.98, 7.25, 1.14], [10.08, 5.27, 9.42], [9.19, 2.7, 3.43], [2.26, 10.34, 2.66], [9.87, 0.55, 1.08], [0.32, 2.88, 0.92], [1.65, 6.74, 10.1], [5.49, 8.69, 8.35], [4.22, 6.48, 9.66], [1.44, 7.4, 3.71], [8.27, 7.23, 9.15], [6.45, 1.56, 9.11], [0.72, 9.36, 6.02], [3.23, 8.44, 0.89], [2.65, 8.16, 7.57]], "Zn": [[7.69, 3.19, 2.41], [0.03, 1.7, 5.95], [1.64, 9.71, 0.9], [5.38, 3.28, 8.92], [9.33, 6.62, 7.52], [6.97, 4.48, 6.6], [9.77, 9.73, 5.5], [10.45, 1.44, 2.64], [3.35, 8.63, 3.07], [9.92, 4.84, 5.25], [3.85, 0.34, 1.69], [5.19, 8.96, 0.95], [8.19, 1.79, 4.79], [3.56, 4.48, 6.5]], "Zr": [[5.29, 10.68, 8.81], [5.14, 5.67, 4.2], [10.67, 1.29, 10.29], [4.97, 8.79, 6.31], [8.28, 1.35, 7.84], [2.27, 5.61, 3.03], [7.34, 6.15, 1.69], [10.59, 6.98, 10.58], [5.17, 1.85, 5.75], [8.75, 9.21, 8.69]]}}, "density": {"method": "The volume that VASP's r²SCAN+rVV10 gave after the learned potential's quench.", "known_error": "It was 4% from the measured density (root mean square) in 45 oxide glasses and dense films.", "g_per_cm3": 5.96}, "thermal_conductivity": {"method": "Calculated by the harmonic theory of Allen and Feldman, in r²SCAN+rVV10 without spin, by our plane-wave PAW DFT code. That relaxed the cell's atoms again at its volume, to 0.003 eV/Å, and found its force constants by perturbation theory, at 500 eV and Γ. They were interpolated to 4×4×4 wavevectors, with the long-ranged forces of the Born charges. A mode's diffusivity sums its couplings to the others by the heat flux, and we gave that sum's delta function a Gaussian's standard deviation of 0.98 meV, which is four spacings of the lower half of the modes. The modes have Bose–Einstein statistics, and the structure is frozen at every temperature. Anharmonicity, the long free paths of sound waves, any electrons' heat and a film's interfaces are left out.", "known_error": "It usually reads low, and it failed its check on films. For about 55 bulk oxide glasses at room temperature, it gave a median 0.8 of the measured value, and 0.65 to 1.1 for eight in ten. About a quarter of those were measured as diffusivities, which we multiplied by our own heat capacities. For 19 oxide and nitride films the median was 0.8 too, but that range was 0.5 to 1.6, and it predicted the changes between one laboratory's films no better than assuming none. In–Zn and In–Ga–Zn oxides read 0.45 to 0.75, and no oxide of Hf or Zr could be checked. Other temperatures are nearly unchecked, and the cold values can be much lower still, as Si₃N₄'s was at 100 K.", "at_300_k_w_per_m_k": 0.846, "along_x_y_and_z_at_300_k_w_per_m_k": [0.857, 0.832, 0.851], "by_temperature_w_per_m_k": {"100 K": 0.466, "150 K": 0.62, "200 K": 0.726, "250 K": 0.797, "300 K": 0.846, "400 K": 0.905, "500 K": 0.937, "600 K": 0.956}}, "dielectric_response": {"method": "Perturbation theory in r²SCAN+rVV10 by our DFT code, on a shifted 2×2×2 mesh, with the ions' part from the harmonic modes at Γ. One soft mode can dominate that part in a cell.", "known_error": "These weren't themselves checked against measurements. In 356 oxide cells both constants were a median 2% above those of a method in VASP, whose static constant erred by about 25% against measured oxides. That one was 1.6 to 1.8 times too high for five of nine films with much La or Zr, and only 0.4 to 0.6 of the four highest measured constants, those of Nb₂O₅, SrTa₂O₆, LaLuO₃ and a bismuth borate.", "electronic_dielectric_constant": 4.32, "static_dielectric_constant": 17.6, "mean_born_charges_e": {"Ga": 2.97, "In": 3.31, "O": -2.25, "Zn": 2.15, "Zr": 4.95}}, "notes_on_the_results": {"remarks": ["2 of the 6 melts showed Bragg peaks at first, and ended amorphous only when cooled again, faster."]}, "run_times": ["r²SCAN+rVV10 relaxation, perturbation theory with a field and Allen–Feldman sums in our DFT code (103 atoms): 642 s on 16 vCPUs (AMD EPYC)."]}